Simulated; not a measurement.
{"formula": "ZnAl2S4", "space_group": "Fd-3m", "property": "surface energy and band edges", "of": {"face": "(3 1 1)", "termination": "half a plane of Al, with 3 S at 0.69 Å beneath it as cut"}, "method": {"name": "r²SCAN on a slab, with HSE06 for the band edges that are marked so", "program": "dft", "known_error": "In our tests on ten faces, ionisation energies were on average 0.4 eV off in HSE06 and 0.8 in r²SCAN, and up to 1.1 and 1.7 too low (MgO), and seven faces' affinities 0.3 and 0.4 eV off on average, and up to 0.9 and 1.2; the surface energy is untested."}, "notes": ["The band edges are the crystal's own, and leave out the face's states in the gap.", "The cut leaves half of one plane on each side, and a face that ends in a whole plane can have very different values.", "The cut breaks 10.8 Al–S (2.41 Å) and 2.4 Zn–S (2.33 Å) bonds per nm², for the two new faces together.", "The slab is bare and stoichiometric. A learned potential (PET-OMat) chose its cut and starting positions, from which r²SCAN relaxed it, with its middle held. A reconstruction may have been missed.", "The remaining notes are on the crystal's structure and ground state.", "The gap in r²SCAN is typically 20 to 30% too narrow, by our tests."], "caution": "Some of these results are doubtful; see the notes after them.", "values": {"surface_energy_J_per_m2": 0.72, "ionisation_energy_eV": 6.84, "electron_affinity_eV": 3.92, "ionisation_energy_hse06_eV": 7.22, "electron_affinity_hse06_eV": 3.79, "gap_at_face_eV": 1.92, "filled_surface_states_above_valence_top_eV": 0.99, "tensile_surface_stress_averaged_over_directions_N_per_m": 0.3, "outer_atoms_move_out_from_slab_middle_A": {"Al": -0.87}}, "structure": {"origin_choice": 2, "cell": {"a": 10.017}, "sites": [["Zn", "8a", 0.125, 0.125, 0.125], ["Al", "16d", 0.5, 0.5, 0.5], ["S", "32e", 0.2593, 0.2593, 0.2593]], "relaxed_in": "r²SCAN", "starting_structure": "a measured one from the Crystallography Open Database", "slab": {"atoms": 168, "thickness_A": 18.1, "surface_cell": {"a": 12.27, "b": 14.17, "gamma": 73.2}}}, "ground_state": {"method": "r²SCAN", "program": "dft", "energy_above_hull_meV_per_atom": 0, "magnetic_order": "none"}, "notes_on_the_results": {"notes": ["Relaxing forms new Al–S bonds of 2.48 Å in place of severed ones.", "It moves Al atoms by up to 1.9 Å, so the values are of a face that has rearranged, and may no longer end as it was cut.", "Another cut of this face, which the learned potential puts about as low or lower, wasn't calculated to the end or failed a check."]}, "run_times": {"this_property": ["The learned potential PET-OMat, first guess at the structure, which DFT may not use (14 atoms): 8 s on 4 vCPUs (AMD EPYC).", "The learned potential PET-OMat, screening and relaxations of candidate slabs, 4 runs (at most 128 atoms): from 78 s (1 face) to 5.7 min (8 faces) on 16 vCPUs, summing to 12 min.", "r²SCAN single point, 14 runs: from 18 s (84 atoms, 2 k-points, cell with vacuum) to 3.2 min (84 atoms, 40 k-points, cell with vacuum) on 16 vCPUs (AMD EPYC), summing to 16 min.", "r²SCAN single point, 8 runs: from 6 s (14 atoms, 48 k-points) to 2.0 min (14 atoms, 880 k-points) on 4 vCPUs, summing to 6.0 min.", "r²SCAN single point (84 atoms, 6 k-points, cell with vacuum): 4 s on one H100 GPU.", "r²SCAN relaxation in a fixed cell (84 atoms, 6 k-points, cell with vacuum, 6 steps): 5 s on one H100 GPU.", "r²SCAN relaxation in a fixed cell, 5 runs (cell with vacuum): from 31 s (56 atoms, 6 k-points, 5 steps) to 2.5 min (168 atoms, 4 k-points, 6 steps) on 16 vCPUs (AMD EPYC), summing to 7.3 min.", "r²SCAN single point with band energies, 3 runs (bands at 14 k-points, cell with vacuum): from 90 s (84 atoms, 6 k-points) to 3.9 min (168 atoms, 4 k-points) on 16 vCPUs (AMD EPYC), summing to 7.8 min.", "r²SCAN single point with band energies, 2 runs (14 atoms, bands at 1 k-point): 8 s (3×3×3 k-mesh) and 9 s (4×4×4 k-mesh) on 4 vCPUs (AMD EPYC).", "HSE06 single point with band energies (14 atoms, 4×4×4 k-mesh, bands at 1 k-point): 24 s on 16 vCPUs (Intel Xeon).", "HSE06 single point, 3 runs (cell with vacuum): from 5.8 min (56 atoms, 2 k-points) to 9.6 min (84 atoms, 2 k-points) on 16 vCPUs (AMD EPYC), summing to 21 min.", "Together these used 18 vCPU-hours and 9 s of an H100.", "These runs were for 5 cuts of its faces together."]}}